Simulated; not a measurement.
{"material": "amorphous SiO₂/largely crystalline HfO₂ with an oxide layer of 75% W and 25% Nb", "family": "dipole layers between amorphous silica and largely crystalline hafnia", "design": {"dopant": "W", "codopant": "Nb", "share": 25}, "added_cations_1e14_per_cm2": {"Nb": 1.81, "W": 5.44}, "method": "Learned potentials made this structure. NEP89 quenched the two films, and PET-MAD relaxed them, and then, with every mass set to 25 u, melted the middle of the stack at 5000 K, held it at 3200 K for 4.5 ps, cooled it to 1400 K in 9 ps and then to 100 K, and relaxed it. r²SCAN at 500 eV (PAW, Γ point, dipole correction) then relaxed it for up to 12 steps, towards 0.12 eV/Å. Atoms tagged 0 stayed where the potentials put them, and those tagged 2 moved as one body. The undoped stacks' and crystalline oxides' values were calculated beforehand in the DFT code, with the same PAW files. A threshold shift is the vacuum step of a blank, which is the same stack with a layer of HfO₂, less this stack's.", "check_against_measurements": "This method missed its check: for six elements, differences between mean shifts were 0.32 V off, where 0.25 was allowed and predicting no change gives 0.44. That supports a large change's direction, and not its size. The other quantities are unchecked. No measured shift was compared for Nb. No measured shift was compared for W.", "limits": "There is no silicon channel, gate metal or fixed charge, and the layer was put at the interface by hand. The potentials have no explicit long-range electrostatics. PET-MAD's energies favour large dipoles more than r²SCAN's do, so it probably exaggerates differences between layers. The slab's free faces can set its gap. The melt's height is fixed by an assumed volume for each oxide, which the added thickness mostly repeats.", "note": "This is one small glass. Its step scatters from glass to glass by 0.6 to 1.2 V, depending on the layer, so only the mean of many is a prediction. A state's shares are as the DFT code divides it among the atoms, and another division would give other shares.", "zero_of_the_shifts": "The blank only adds HfO₂ to HfO₂, which should shift nothing, yet its vacuum step lies 0.26 ± 0.05 V from that of the stack with no layer, for an unknown cause. So the zero of these shifts is unsure by about that much, and those from the blank were mostly more negative than the measured ones. This layer's mean shift is negative from the blank and positive from the stack with no layer, so the calculation doesn't show which way it moves a threshold.", "threshold_shift_of_all_cells_V": {"mean": -0.154, "standard_error": 0.077, "cells": 127, "mean_from_the_stack_with_no_layer": 0.11}, "r2SCAN": {"vacuum_step_hafnia_less_silica_eV": -1.868, "slab_gap_eV": 2.61, "highest_filled_state_shares": {"Si": 0.0, "O": 0.98, "Hf": 0.0, "W": 0.02, "Nb": 0.0}, "lowest_empty_state_shares": {"Si": 0.0, "O": 0.38, "Hf": 0.04, "W": 0.54, "Nb": 0.04}, "threshold_shift_V": -0.064, "largest_force_left_eV_per_angstrom": 0.08, "dopants": {"Nb": {"effective_coordination_number": 4.63, "oxygen_bond_angstrom": 1.922, "share_of_its_oxygens_on_Si": 0.1, "share_of_its_oxygens_on_Hf": 0.8}, "W": {"effective_coordination_number": 4.27, "oxygen_bond_angstrom": 1.818, "share_of_its_oxygens_on_Si": 0.15, "share_of_its_oxygens_on_Hf": 0.5}}, "Si_O_Si_bridges": 44, "oxygens_on_one_Si": 8, "O_O_bonds": 0}, "structure_from_the_learned_potentials": {"cell_angstrom": [10.5, 10.5, 31.0], "elements": "Si O O O O Si Si O O O Si O Si O O Si Si O Si Si O O O O O O O Si O O Si O O O O O O O Si O Si Si O O Si O Si O O O O Si O O O O Si O O O Si O O Si O O Si O O Si Si Si O Hf Hf O O O O O O O O Hf O Hf O O O O O Hf O Hf O Hf O O O O O Hf Hf O O Hf Hf O O O O O Hf Hf O O O O Hf Hf O O O O Hf Hf O O O O Hf Hf O O Hf Hf O Hf Hf O O O Hf O O W O O O O W O W O O O O O O O O O O Nb W O O O O O W Nb W O O", "tags": "0000010110110111001010101011001011000011011001010110110111100001101001002212221211111122212121211221211122121112221111221221121112222221122122111111111111111111111111111111111", "positions_angstrom": [[2.89, 8.423, 6.04], [7.888, 6.806, 6.388], [8.286, 2.009, 7.366], [9.665, 8.575, 5.892], [4.387, 8.602, 5.465], [7.8, 2.266, 11.626], [6.776, 9.222, 8.921], [4.121, 2.982, 10.176], [6.418, 6.15, 13.106], [8.072, 8.752, 8.057], [9.903, 8.722, 11.431], [0.086, 5.092, 10.595], [1.938, 3.24, 7.107], [6.943, 10.141, 10.212], [0.678, 10.102, 17.117], [9.43, 6.087, 10.08], [1.843, 8.073, 8.581], [3.144, 2.26, 6.627], [0.862, 1.234, 17.112], [1.388, 6.0, 6.582], [6.549, 2.109, 10.613], [4.971, 0.527, 5.875], [8.38, 8.895, 11.923], [1.742, 9.541, 5.683], [8.294, 6.014, 11.222], [8.966, 5.626, 8.576], [9.952, 7.639, 10.214], [7.045, 5.263, 11.907], [0.643, 9.047, 8.04], [0.4, 2.81, 6.803], [0.059, 1.2, 10.448], [2.182, 4.626, 6.344], [3.733, 6.24, 9.674], [1.385, 4.665, 15.646], [7.006, 9.18, 5.63], [5.868, 2.868, 6.319], [1.496, 6.551, 8.113], [10.315, 5.756, 6.284], [2.937, 7.006, 10.945], [6.205, 7.745, 9.566], [8.16, 8.385, 6.463], [7.178, 9.959, 11.859], [7.58, 0.897, 12.492], [10.125, 0.452, 6.412], [8.85, 5.644, 6.953], [1.618, 1.662, 10.583], [0.329, 9.528, 6.502], [2.14, 8.203, 10.166], [4.987, 1.571, 8.378], [7.528, 3.744, 12.274], [0.302, 4.335, 13.191], [9.874, 1.693, 7.384], [10.465, 10.173, 10.999], [3.475, 4.852, 17.442], [2.157, 7.042, 5.605], [5.918, 5.308, 10.722], [5.216, 6.684, 10.247], [2.224, 3.927, 11.413], [0.288, 1.628, 18.6], [5.635, 9.435, 7.795], [4.702, 1.822, 6.786], [6.578, 3.609, 8.681], [3.113, 8.473, 7.657], [1.054, 4.903, 11.894], [9.356, 2.129, 11.1], [1.97, 3.516, 8.692], [2.497, 2.989, 10.155], [10.328, 1.296, 8.869], [8.047, 4.34, 6.489], [5.539, 2.625, 9.494], [7.188, 3.207, 7.211], [5.518, 9.542, 6.181], [3.526, 2.21, 23.708], [0.025, 0.74, 25.101], [8.775, 7.841, 20.012], [7.021, 2.21, 23.712], [5.27, 4.698, 25.478], [5.276, 7.139, 25.528], [5.972, 9.299, 12.688], [5.277, 9.947, 25.474], [8.768, 8.732, 14.886], [0.264, 2.171, 15.941], [2.438, 8.365, 21.807], [10.334, 10.157, 21.325], [6.164, 7.958, 15.229], [10.486, 4.675, 21.374], [0.022, 4.738, 23.521], [0.02, 7.461, 23.715], [0.03, 9.989, 23.516], [6.979, 1.53, 20.396], [1.778, 9.944, 25.472], [7.237, 4.884, 18.113], [3.522, 4.739, 23.522], [3.486, 6.503, 21.838], [0.023, 2.213, 23.714], [6.941, 4.529, 21.244], [0.221, 8.826, 19.767], [3.523, 7.459, 23.718], [8.771, 4.698, 25.476], [3.326, 1.014, 20.012], [7.028, 7.457, 23.709], [10.044, 3.925, 15.06], [1.637, 2.175, 20.271], [9.701, 6.407, 20.956], [1.777, 1.886, 25.524], [3.526, 0.74, 25.099], [2.332, 5.199, 19.157], [8.769, 7.142, 25.535], [1.865, 5.681, 21.2], [2.484, 1.52, 17.267], [8.721, 3.769, 21.943], [3.529, 9.984, 23.517], [7.024, 5.991, 25.105], [8.772, 3.328, 24.003], [5.051, 0.582, 21.539], [8.376, 3.8, 19.433], [5.975, 1.498, 15.609], [3.79, 7.964, 14.012], [7.022, 0.742, 25.103], [8.773, 8.578, 24.0], [3.242, 3.457, 19.771], [1.771, 4.694, 25.476], [8.777, 9.95, 25.468], [5.926, 4.033, 19.431], [8.781, 1.818, 19.414], [1.773, 8.575, 24.0], [8.708, 8.87, 21.912], [7.407, 6.206, 19.878], [5.888, 6.533, 17.988], [5.271, 1.891, 25.531], [5.272, 3.33, 24.003], [5.276, 8.576, 24.002], [1.767, 7.136, 25.53], [7.024, 9.987, 23.52], [0.018, 5.99, 25.106], [4.962, 2.304, 20.14], [1.527, 3.222, 21.936], [1.774, 3.328, 24.001], [3.52, 5.989, 25.108], [10.113, 1.603, 20.978], [8.771, 1.89, 25.53], [7.024, 4.735, 23.521], [6.892, 10.151, 21.307], [4.027, 9.067, 19.706], [9.365, 5.961, 14.705], [9.996, 7.625, 14.512], [5.091, 8.675, 21.913], [5.422, 3.352, 21.866], [0.712, 4.051, 19.558], [8.627, 4.157, 16.668], [7.382, 2.559, 16.102], [6.178, 3.826, 16.694], [3.157, 4.389, 15.748], [4.431, 7.416, 11.554], [0.682, 7.795, 15.835], [8.382, 2.686, 14.612], [8.659, 10.28, 20.012], [3.998, 5.401, 14.665], [5.495, 6.091, 21.422], [1.759, 0.214, 21.421], [1.944, 6.304, 11.99], [3.725, 6.588, 19.789], [5.096, 1.454, 18.159], [5.572, 7.165, 19.652], [5.458, 7.766, 13.695], [9.212, 7.642, 18.011], [6.756, 8.685, 19.883], [3.682, 2.673, 15.356], [0.106, 8.115, 12.797], [1.498, 6.86, 18.212], [4.243, 1.232, 16.609], [0.438, 8.297, 17.836], [3.554, 9.9, 21.182], [8.088, 1.591, 17.442], [4.087, 10.093, 16.222]]}, "structure_after_r2SCAN": {"cell_angstrom": [10.5, 10.5, 31.0], "elements": "Si O O O O Si Si O O O Si O Si O O Si Si O Si Si O O O O O O O Si O O Si O O O O O O O Si O Si Si O O Si O Si O O O O Si O O O O Si O O O Si O O Si O O Si O O Si Si Si O Hf Hf O O O O O O O O Hf O Hf O O O O O Hf O Hf O Hf O O O O O Hf Hf O O Hf Hf O O O O O Hf Hf O O O O Hf Hf O O O O Hf Hf O O O O Hf Hf O O Hf Hf O Hf Hf O O O Hf O O W O O O O W O W O O O O O O O O O O Nb W O O O O O W Nb W O O", "tags": "0000010110110111001010101011001011000011011001010110110111100001101001002212221211111122212121211221211122121112221111221221121112222221122122111111111111111111111111111111111", "positions_angstrom": [[2.89, 8.423, 6.04], [7.888, 6.806, 6.388], [8.286, 2.009, 7.366], [9.665, 8.575, 5.892], [4.387, 8.602, 5.465], [7.806, 2.339, 11.643], [6.776, 9.222, 8.921], [4.135, 2.99, 10.17], [6.688, 6.392, 13.06], [8.072, 8.752, 8.057], [9.962, 8.829, 11.384], [0.255, 5.202, 10.481], [1.938, 3.24, 7.107], [7.016, 10.177, 10.18], [1.531, 10.882, 17.156], [9.512, 6.127, 10.037], [1.843, 8.073, 8.581], [3.144, 2.26, 6.627], [1.616, 2.004, 17.167], [1.388, 6.0, 6.582], [6.546, 2.146, 10.644], [4.971, 0.527, 5.875], [8.458, 8.937, 11.929], [1.742, 9.541, 5.683], [8.433, 5.937, 11.191], [8.966, 5.626, 8.576], [9.999, 7.694, 10.214], [7.15, 5.341, 11.948], [0.643, 9.047, 8.04], [0.4, 2.81, 6.803], [0.046, 1.315, 10.443], [2.182, 4.626, 6.344], [3.801, 6.32, 9.717], [2.065, 5.226, 15.304], [7.006, 9.18, 5.63], [5.868, 2.868, 6.319], [1.496, 6.551, 8.113], [10.315, 5.756, 6.284], [3.011, 7.127, 10.95], [6.243, 7.777, 9.613], [8.16, 8.385, 6.463], [7.254, 10.003, 11.828], [7.662, 0.941, 12.477], [10.125, 0.452, 6.412], [8.85, 5.644, 6.953], [1.588, 1.791, 10.642], [0.329, 9.528, 6.502], [2.18, 8.276, 10.151], [4.987, 1.571, 8.378], [7.514, 3.786, 12.35], [0.407, 4.587, 13.126], [9.874, 1.693, 7.384], [10.461, 10.287, 10.95], [4.007, 5.576, 17.301], [2.157, 7.042, 5.605], [5.98, 5.354, 10.796], [5.28, 6.723, 10.329], [2.334, 4.057, 11.393], [1.012, 2.448, 18.618], [5.635, 9.435, 7.795], [4.702, 1.822, 6.786], [6.578, 3.609, 8.681], [3.113, 8.473, 7.657], [1.169, 5.06, 11.812], [9.351, 2.261, 11.067], [1.97, 3.516, 8.692], [2.519, 3.055, 10.161], [10.328, 1.296, 8.869], [8.047, 4.34, 6.489], [5.549, 2.624, 9.496], [7.188, 3.207, 7.211], [5.518, 9.542, 6.181], [4.288, 3.136, 23.687], [0.787, 1.666, 25.08], [9.504, 8.715, 19.954], [7.783, 3.135, 23.692], [6.032, 5.623, 25.457], [6.038, 8.064, 25.508], [6.035, 9.349, 12.614], [6.039, 10.872, 25.454], [9.052, 9.119, 14.89], [0.957, 2.817, 15.958], [3.178, 9.263, 21.793], [11.078, 11.004, 21.28], [6.319, 8.262, 15.182], [11.241, 5.596, 21.363], [0.784, 5.664, 23.5], [0.782, 8.387, 23.695], [0.793, 10.915, 23.496], [7.725, 2.388, 20.413], [2.54, 10.87, 25.451], [7.94, 5.657, 18.057], [4.285, 5.664, 23.502], [4.242, 7.423, 21.807], [0.785, 3.138, 23.694], [7.721, 5.429, 21.207], [0.946, 9.654, 19.714], [4.286, 8.385, 23.698], [9.533, 5.623, 25.456], [4.069, 1.928, 20.039], [7.79, 8.383, 23.689], [10.613, 4.454, 15.08], [2.367, 3.063, 20.267], [10.397, 7.296, 20.962], [2.54, 2.811, 25.504], [4.288, 1.665, 25.079], [3.086, 6.056, 19.138], [9.532, 8.068, 25.515], [2.623, 6.584, 21.179], [3.205, 2.419, 17.33], [9.49, 4.663, 21.921], [4.292, 10.91, 23.497], [7.786, 6.917, 25.084], [9.534, 4.253, 23.982], [5.802, 1.469, 21.55], [9.102, 4.65, 19.419], [6.603, 2.088, 15.642], [3.868, 8.441, 14.069], [7.785, 1.668, 25.083], [9.535, 9.503, 23.98], [3.996, 4.346, 19.749], [2.533, 5.62, 25.456], [9.54, 10.876, 25.448], [6.666, 4.876, 19.414], [9.503, 2.665, 19.429], [2.535, 9.501, 23.98], [9.442, 9.757, 21.888], [8.144, 7.045, 19.794], [6.604, 7.33, 17.93], [6.033, 2.816, 25.51], [6.035, 4.255, 23.982], [6.039, 9.501, 23.981], [2.529, 8.062, 25.51], [7.786, 10.913, 23.499], [0.781, 6.916, 25.086], [5.711, 3.189, 20.17], [2.28, 4.116, 21.915], [2.536, 4.253, 23.98], [4.283, 6.915, 25.087], [10.84, 2.451, 20.985], [9.534, 2.816, 25.509], [7.787, 5.661, 23.501], [7.632, 11.002, 21.29], [4.735, 9.977, 19.7], [10.021, 6.488, 14.859], [10.423, 8.19, 14.537], [5.848, 9.573, 21.892], [6.194, 4.266, 21.853], [1.449, 4.938, 19.542], [9.277, 4.76, 16.697], [7.978, 3.176, 16.175], [6.829, 4.51, 16.711], [3.801, 5.044, 15.622], [4.48, 7.477, 11.624], [1.154, 8.653, 15.765], [8.964, 3.214, 14.687], [9.393, 11.117, 19.97], [4.669, 6.067, 14.524], [6.251, 6.992, 21.358], [2.491, 1.092, 21.397], [2.024, 6.447, 12.009], [4.469, 7.466, 19.746], [5.82, 2.237, 18.22], [6.326, 8.005, 19.579], [5.474, 7.91, 13.748], [9.933, 8.442, 17.986], [7.489, 9.529, 19.85], [4.405, 3.356, 15.328], [0.329, 8.424, 12.734], [2.245, 7.662, 18.117], [4.94, 1.957, 16.701], [1.168, 9.087, 17.774], [4.296, 10.809, 21.17], [8.735, 2.254, 17.516], [4.691, 10.804, 16.463]]}, "run_times": ["melt and quench of 2 cells with the learned potential PET-MAD, 64 runs (175 atoms): 2,221 to 6,387 s each on 4 vCPUs (AMD EPYC, Intel Xeon).", "r²SCAN relaxation, 128 runs (175 atoms): 112 to 1,471 s each on 16 vCPUs (AMD EPYC, Intel Xeon).", "HSE06 single point, 4 runs (175 atoms): 628 to 1,194 s each on 16 vCPUs (AMD EPYC, Intel Xeon)."]}